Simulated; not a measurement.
{"title": "A matched pair for the selective deposition of HfO₂: Hf(MeCp)₂Me₂, with no inhibitor, on Ru(0001) and on HfO₂", "precursor": "Hf(MeCp)₂Me₂ [dimethylbis(methylcyclopentadienyl)hafnium]", "series": ["Selective deposition: each precursor, with no inhibitor, on two surfaces. The first is bare Ru(0001), and the second is amorphous HfO₂ with 6.7 OH per nm²"], "method": "Plane-wave PAW DFT, on periodic slabs. Learned potentials quenched any glass and proposed the poses and paths, and r²SCAN+rVV10 refined the lowest, so it gives the structures, bond lengths and charges. The other functionals' energies are single points on those structures, with hybrids only where the slab has a gap. A lower pose or path may exist, and only a few sorts of first reaction were searched.", "known_errors": "Such calculations failed our test of whether they predict a measured selectivity. A kinetic rule, which we fixed beforehand, turned their energies into a call of growth on one surface, on the other, or with no selectivity. It was right for 22 of 50 published cases (44%), where always saying “no selectivity” is right for 25. Of the 25 selective cases it got 6 and had 3 backwards, and it called 9 of the other 25 selective. Where all the functionals agreed it was right for 19 of 38. On 24 further cases it got 11, as does that same guess. This tests the slabs, the energies and that rule together, and says nothing of any one energy's accuracy. The simpler comparisons of rates that are given here weren't tested themselves, and neither they nor the methods' agreement should be read as a forecast of whether or where a film grows. Each surface is one small, ideal patch, which is taken to stay as it is. A rate is that of the most reactive site that was found, however scarce, so a face with few such sites can seem as reactive as one with many. Steps, grain boundaries, dirt, later reactions, the precursor's decomposition in the gas and the growth of nuclei are left out, so a ratio of first steps' rates isn't a film's selectivity. This method's transition states missed our check against measurements: r²SCAN+rVV10 put 18 of 19, mostly of small molecules on silicon and metals, lower against the gas than experiments do, and was off by 0.38 eV on average (76% of their mean size, or 3.7 decades in a rate at 250 °C), and rev-vdW-DF2 by 0.30 eV (59%). A second check judged r²SCAN+rVV10's mean errors by pass marks that we fixed beforehand. Its measurements are mostly of small molecules, and its desorptions mostly of weakly bound ones, near 200 K. The 55 free-energy barriers to desorption from metals were 22% off, mostly too high, which passes, but is no better than guessing one value for all (rev-vdW-DF2 was 30% off, mostly too low, and misses). Without Au and Ag r²SCAN+rVV10's error is 32%, which would miss. The 31 on bare oxides and graphite were 18% off, which passes (rev-vdW-DF2 was 29% off, and misses). The 20 prefactors of desorption were 1.5 decades off, mostly too high, which only just passes, but is no better than guessing one value for all. The 16 free-energy barriers to a first reaction on metals were 26% off, mostly too low, which misses (rev-vdW-DF2 was 26% off, mostly too low, and misses). The 14 free-energy barriers to a layer's decomposition on metals were 51% off, mostly too high, which misses, and is no better than guessing one value for all (rev-vdW-DF2 was 50% off, and misses). The worst was four times too high, in a perfect layer that left its fragments no free site, and 3 more layers gave no value. The 10 chances that a precursor reacts at a collision were 4.2 decades off, too high in 8, which misses, and is no better than guessing one value for all (rev-vdW-DF2 was 4.0 decades off, too high in 8, and misses). About half of those references are our estimates from the dose that saturates a face, whereas the calculation is for its best site. The 12 chances that H₂ or CH₄ reacts at a collision with a metal were 1.6 decades off, too high in 12, which passes (rev-vdW-DF2 was 1.0 decades off, too high in 10, and passes). The 43 full layers' densities were 27% off, which misses. On metals the outcome was right for 42 of 43 molecules that react on heating, and 18 of 27 that leave whole, which misses. Another 5 of its slowest cases hadn't ended. No rate was checked for a precursor of Mo, Ru or Hf, on a native oxide, or for any precursor on a layer.", "definitions": "Energies are electronic ones, in eV, with no zero-point term. A binding energy, a top and a reaction energy count from the surface and the molecule apart, and are negative where they lie lower. A reaction's top is its highest saddle, or what stands in for one, and its products may lie higher still. Its barrier is that top above the whole molecule's bound state, as it's given. No barrier was searched between that state and the gas or a path's start, so the desorption barrier is taken as the binding's size. A reaction's values are those of the site where its path was followed, and its product may lie lower at another. A table of the fastest reaction's rates takes each method's own fastest at each temperature. A star marks what is bound to the surface, and ·H a molecule or ligand that has taken up a hydrogen.", "rates": {"about": "Rates are by transition-state theory, from each named method's energies on r²SCAN+rVV10's structures, with a value for each temperature. The spread is the range of the methods' logarithms. rev-vdW-DF2 and optB88-vdW are close kin, so their agreement shows little. Gases are ideal, with their translation, rigid rotation, symmetry number and spin. Calculated vibrations are r²SCAN+rVV10's harmonic ones, of the whole molecule and of the surface's light atoms that it engages. A small imaginary one counts as real, and any under 50 cm⁻¹ is raised to that. Estimated vibrations come from a rule of ours, which turns a gas's rigid motions into soft vibrations and is fitted to calculated ones, so their prefactors are only typical ones. On 919 calculated states, most of them outside that fit, it misses the free energy's thermal part by 12% on average (about 13-fold in a rate at 280 °C), and by far more with bulky ligands, so it's shifted to match a like calculated state where there is one. Every site is taken to cover 0.2 nm², to match the calculated one, to ignore its neighbours and to trap each molecule that strikes it while it's empty. Desorption follows from that by detailed balance. “At once” marks a constant over kT/h, about 10¹³ s⁻¹, where this theory fails and no spread is given. A reaction's rate is how fast an unreacted site is converted for good, if that were its only reaction. A product can fall back until its by-product leaves, or until a further step uses it up, which is assumed to take a second. Only the time that a site spends unreacted is counted, so a rate can exceed that step's. An H atom that splits off an arriving molecule on a metal is assumed not to return. The rate includes the wait for a molecule, so it can't exceed the collisions, and methods that all reach that limit may still differ on the barrier. Tunnelling, other conformers and a weakly bound molecule's free gliding are left out, so the spread isn't the whole error. These are single steps on an ideal face, and not rates of growth.", "celsius": [150, 250, 350], "pressures_Pa": {"precursor": 10}}, "surfaces": {"Ru(0001)": {"is": "bare Ru(0001)", "work_function_eV": {"r²SCAN+rVV10": 5.14}}, "HfO₂": {"is": "amorphous HfO₂ with 6.7 OH per nm²", "note": "This is one patch of 1.2 nm² of one glass, whose sites differ from each other and from other patches'.", "slab's_band_edges_from_the_vacuum_eV": {"r²SCAN+rVV10": {"highest_filled": -5.69, "lowest_empty": -1.4}, "HSE06-D3(BJ)": {"highest_filled": -6.39, "lowest_empty": -1.07}}}}, "precursor_on_the_clean_surfaces": {"Ru(0001)": {"cell": "1.57 nm², 100 atoms before the gas, 3×3 k-points and 510 eV", "doubts": ["Some of these results are doubtful; see the notes after them."], "whole_molecule": {"held_by": "4 bonds between its Hf and the face's Ru and 7 bonds between its C and the face's Ru", "shortest_distances_Å": {"its Hf to the face's Ru": 2.6, "its C to the face's Ru": 2.16}, "its_most_stretched_bond": "Hf–C, by 60%", "bader_charge_of_the_bound_molecule_e": -0.12, "binding_energy_eV": {"r²SCAN+rVV10": -3.03, "rev-vdW-DF2": -2.42, "optB88-vdW": -2.1, "spread": "0.93 eV (31%)"}, "vibrations": "calculated", "desorption": {"log10_prefactor_per_second_at_250_C": 19.7, "log10_rate_constant_per_second": {"r²SCAN+rVV10": [-18.6, -11.3, -6.3], "rev-vdW-DF2": [-11.4, -5.4, -1.4], "optB88-vdW": [-7.6, -2.3, 1.2], "spread": [11.0, 9.0, 7.5]}}}, "fastest_reaction_by_r²SCAN+rVV10_at_250_C": {"equation": "Hf(MeCp)₂Me₂ → HfC₇H₁₀* + C₆H₇* + CH₃*, in which further bonds part too", "doubts": ["Some of these results are doubtful; see the notes after them."], "sort": "scission of its Hf–MeCp bond", "lengths_at_its_top_Å": {"Hf–C, parting": 4.06}, "bader_charge_of_the_gas's_atoms_at_its_end_e": -0.04, "barrier_eV": {"r²SCAN+rVV10": 0.1, "rev-vdW-DF2": 0.07, "optB88-vdW": 0.07, "spread": "0.03 eV (30%)"}, "reaction_energy_eV": {"r²SCAN+rVV10": -4.41, "rev-vdW-DF2": -3.84, "optB88-vdW": -3.51, "spread": "0.90 eV (20%)"}, "vibrations": "calculated", "log10_prefactor_per_second_at_250_C": 13.1, "notes_on_the_results": {"doubts": ["Another proposed path, which might be lower, came to nothing in DFT.", "One of its bonds parts where no saddle was located, so its saddle is that of another stage.", "Its saddle is very loose, or another motion's.", "Bonds other than its own changed too, and the energies include that.", "Its reaction energy is that of a lower form of the product, to which no way was calculated."]}}, "log10_rate_of_the_fastest_reaction_per_site_per_second": {"r²SCAN+rVV10": [4.1, 4.1, 4.0], "rev-vdW-DF2": [4.1, 4.1, 4.0], "optB88-vdW": [4.1, 4.1, 4.0], "spread": [0.0, 0.0, 0.0]}, "other_reactions": [{"equation": "Hf(MeCp)₂Me₂ → C₁₄H₁₉Hf* + H*, by C–H scission", "doubts": ["Some of these results are doubtful; see the notes after them."], "r²SCAN+rVV10": {"reaction_energy_eV": -3.35}, "notes_on_the_results": {"doubts": ["Another proposed path, which might be lower, came to nothing in DFT.", "Its reaction energy is that of a lower form of the product, to which no way was calculated."]}}, {"equation": "Hf(MeCp)₂Me₂ → Hf(MeCp)₂Me* + Me*", "doubts": ["Some of these results are doubtful; see the notes after them."], "r²SCAN+rVV10": {"reaction_energy_eV": -4.34}, "notes_on_the_results": {"doubts": ["Another proposed path, which might be lower, came to nothing in DFT.", "In its product's settled form a further bond (Hf–C) is 122% longer than in the gas, and so has all but parted.", "Its reaction energy is that of a lower form of the product, to which no way was calculated."]}}], "notes_on_the_results": {"doubts": ["The bound molecule has a bond far longer than in the gas (Hf–C, by 60%), so it's only loosely called whole. Its binding, and the barriers that count from it, are those of a molecule that has already opened or partly come apart."]}}, "HfO₂": {"cell": "1.19 nm², 105 atoms before the gas, 1×1 k-points and 540 eV", "doubts": ["Some of these results are doubtful; see the notes after them."], "whole_molecule": {"held_by": "no bond or hydrogen bond, going by distances", "shortest_distances_Å": {"its C to the face's Hf": 3.02}, "bader_charge_of_the_bound_molecule_e": 0.02, "binding_energy_eV": {"r²SCAN+rVV10": -1.41, "rev-vdW-DF2": -1.16, "optB88-vdW": -1.53, "HSE06-D3(BJ)": -1.71, "ωB97M-V": -1.56, "spread": "0.55 eV (39%)"}, "vibrations": "calculated", "desorption": {"log10_prefactor_per_second_at_250_C": 18.1, "log10_rate_constant_per_second": {"r²SCAN+rVV10": [2.6, 5.5, 7.5], "rev-vdW-DF2": [5.6, 8.0, 9.6], "optB88-vdW": [1.1, 4.4, 6.6], "HSE06-D3(BJ)": [-1.0, 2.7, 5.1], "ωB97M-V": [0.9, 4.2, 6.4], "spread": [6.6, 5.3, 4.5]}}}, "fastest_reaction_by_r²SCAN+rVV10_at_250_C": {"equation": "O–H* + Hf(MeCp)₂Me₂ → O–Hf(MeCp)₂Me* + CH₄", "doubts": ["Its top is the highest structure on the lowest way through all that DFT's search calculated, and may be no true saddle.", "Some of these results are doubtful; see the notes after them."], "sort": "exchange of its Me with the face's O–H", "lengths_at_its_top_Å": {"O–H, parting": 1.13, "Hf–C, parting": 2.61, "H–C, forming": 1.47, "Hf–O, forming": 2.18}, "barrier_eV": {"r²SCAN+rVV10": 0.9, "rev-vdW-DF2": 0.87, "optB88-vdW": 0.94, "HSE06-D3(BJ)": 1.08, "ωB97M-V": 1.12, "spread": "0.25 eV (28%)"}, "reaction_energy_with_the_by_product_in_the_gas_eV": {"r²SCAN+rVV10": -2.42, "rev-vdW-DF2": -2.28, "optB88-vdW": -2.51, "HSE06-D3(BJ)": -2.51, "ωB97M-V": -2.4, "spread": "0.23 eV (10%)"}, "the_same_with_the_product_settled_to_a_lower_form_which_the_rates_do_not_use_eV": {"r²SCAN+rVV10": -2.57, "rev-vdW-DF2": -2.41, "optB88-vdW": -2.68, "HSE06-D3(BJ)": -2.67, "ωB97M-V": -2.57, "spread": "0.27 eV (11%)"}, "desorption_barrier_of_the_by_product_eV": {"r²SCAN+rVV10": 0.27, "rev-vdW-DF2": 0.23, "optB88-vdW": 0.33, "HSE06-D3(BJ)": 0.31, "ωB97M-V": 0.3, "spread": "0.10 eV (37%)"}, "vibrations": "calculated", "log10_prefactor_per_second_at_250_C": 11.0, "notes_on_the_results": {"doubts": ["An approximate top stands in for its transition state, so its rate is rough."]}}, "log10_rate_of_the_fastest_reaction_per_site_per_second": {"r²SCAN+rVV10": [1.1, 1.5, 0.8], "rev-vdW-DF2": [-0.1, -0.7, -1.1], "optB88-vdW": [0.5, 2.1, 1.4], "HSE06-D3(BJ)": [-1.1, 1.2, 1.6], "ωB97M-V": [-1.6, 0.5, 0.1], "spread": [2.7, 2.8, 2.7]}, "other_reactions": [{"equation": "O–H* + Hf(MeCp)₂Me₂ → O–Hf(MeCp)Me₂* + MeCpH", "doubts": ["Some of these results are doubtful; see the notes after them."], "r²SCAN+rVV10": {"reaction_energy_with_the_by_product_in_the_gas_eV": -0.4}, "notes_on_the_results": {"doubts": ["On its path the molecule comes near its periodic image, so the values include that contact.", "A path with a saddle 0.18 eV lower was passed over, for its poorer product or its other stages."]}}, {"equation": "Hf(MeCp)₂Me₂ → Hf(MeCp)₂Me* + Me*", "doubts": ["Some of these results are doubtful; see the notes after them."], "r²SCAN+rVV10": {"reaction_energy_eV": -1.11}, "notes_on_the_results": {"doubts": ["At 250 °C its product mostly falls back.", "A path with a saddle 0.24 eV lower was passed over, for its poorer product or its other stages.", "Its reaction energy is that of a lower form of the product, to which no way was calculated."]}}], "notes_on_the_results": {"doubts": ["The bound molecule comes within 2.6 Å of its periodic image, so its energy includes that contact."]}}}, "comparison": {"about": "These are calculated steps on ideal slabs, and no forecast of whether or where a film grows, even where the methods agree. A rule that we built on such steps called 22 of 50 published cases of selective deposition rightly (44%), where always saying “no selectivity” gets 25. What follows comes from the same states as the rates above. The precursor's uptake is how often an empty site gains it for at least a second. Where the bound molecule stays that long, every collision is assumed to count, less any that a calculated saddle before that state turns back. Otherwise it's the collisions times the chance of its likeliest reaction that leaves its central atom there. It has a range where a product can fall back or carry that atom off, or where the whole molecule, if it ignored its neighbours, would fill most sites but leaves within a second, as the further step that uses that state up takes a second or no time. Where r²SCAN+rVV10 has a by-product leave within that second, its calculated exit is the further step, and gives no range.", "log10_of_the_precursor's_uptake_on_Ru(0001)_over_that_on_HfO₂": {"r²SCAN+rVV10": ["0.0 to 1.5", 2.5, 3.3], "rev-vdW-DF2": [4.2, 4.8, 5.1], "optB88-vdW": [0.7, 1.8, 2.7], "spread": [4.2, 3.0, 2.4]}, "at_250_C": "By r²SCAN+rVV10, on Ru(0001) the precursor binds by 3.0 eV and stays, and is assumed to be taken up at every collision, which is an upper limit, as any barrier on its way in is left out. On Ru(0001) its bound state already has a bond far longer than in the gas, and so is partly reacted. On HfO₂ the precursor is taken up by reacting (O–H* + Hf(MeCp)₂Me₂ → O–Hf(MeCp)₂Me* + CH₄), at very roughly 10^2 s⁻¹. On HfO₂ the top is approximate, so the rate is rough. On HfO₂ part of that reaction's way has no calculated top, so the rate may be too high. Its calculated uptake is at least tenfold faster on Ru(0001) by all 3 methods. It's over 1 s⁻¹ on both by r²SCAN+rVV10 and optB88-vdW."}, "run_times": {"about": "Measured hours of all the calculations that this pair draws on, most of which other records share. A card is a GPU.", "programs": ["dft", "dft", "PET-MAD-S 1.6.0", "simple-dftd3 1.7"], "r²SCAN+rVV10": {"core_hours": 3460.44, "card_hours": 0.31}, "rev-vdW-DF2": {"core_hours": 151.08}, "optB88-vdW": {"core_hours": 193.06}, "HSE06-D3(BJ)": {"core_hours": 0.15, "card_hours": 0.1}, "ωB97M-V": {"core_hours": 0.48, "card_hours": 0.24}, "searches, and other runs": {"core_hours": 367.93, "card_hours": 0.15}}}